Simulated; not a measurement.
{"formula": "Li2ScPuSe4", "space_group": "P2/m", "property": "orbital make-up of the electronic states", "method": {"name": "r²SCAN, with Löwdin's projections of the states", "program": "our DFT code", "known_error": "In our tests on 61 crystals, our DFT code and VASP agreed within 0.05 eV on a centre and 1 point on a share nine times in ten, but another choice of orbitals often changes a share by 10 to 60% of itself, and typically moves a centre by 0.1 eV, or by 0.3 for an early metal's d and 0.7 for a metal's p."}, "notes": ["Our DFT code projects the states on free atoms' orbitals, made orthogonal by Löwdin's method, and our own script averages over energy, so counts and shares are approximate.", "A shell's centre is the mean energy of the middle 80% of its filled states, over all its element's atoms, and its marks are the means around their 10% and 90% points. Its count includes its share of the bonds, so a formally empty shell has one too.", "In reality the 5f states of Pu are much changed by spin–orbit coupling and by correlation, which are left out, so their figures are only a rough guide.", "The shares of the highest filled and the lowest empty state are means over any states that are degenerate with them. Those within 0.3 eV can differ, since a flatter band nearby can outweigh that state.", "The rest of the states lies in shells that aren't named, such as most elements' outer s, or in no orbital, as between the atoms. Most metals' empty p shells aren't projected on, so their neighbours' counts and shares take in part of that weight.", "The d shells of Sc and Pu are wide enough to take in part of the neighbours' states, so their weight in the filled states can be too high.", "These states are calculated without spin–orbit coupling, which would split Se 4p.", "The remaining notes are on the crystal's structure and ground state.", "A partly filled 5f shell has several states in r²SCAN, and a calculation can end in one that is up to 0.1 eV per atom above the lowest, with another gap and another ranking of the magnetic orders.", "r²SCAN puts the filled 5f levels of plutonium too high and the empty ones too low, so the real gap may be much wider than r²SCAN's.", "With spin–orbit coupling a gap in r²SCAN is usually too narrow, so it needn't be nearer the real one than the gap without.", "r²SCAN can choose the wrong magnetic order, or give one to a crystal that really has none."], "caution": "The crystal's structure or ground state is in some doubt; see the notes after the results.", "values": {"filled_shells": {"Sc 3d": {"electrons_per_atom": 1.6, "centre_eV": null, "lower_mark_eV": null, "upper_mark_eV": -1.8}, "Pu 6d": {"electrons_per_atom": 2.2, "centre_eV": null, "lower_mark_eV": null, "upper_mark_eV": -2.2}, "Pu 5f": {"electrons_per_atom": 5.3, "centre_eV": -0.9, "lower_mark_eV": -2.3, "upper_mark_eV": -0.4}, "Se 4p": {"electrons_per_atom": 4.8, "centre_eV": -2.94, "lower_mark_eV": -4.3, "upper_mark_eV": -1.7}}, "shares_within_0.3_eV_of_the_valence_band_top_percent": {"Pu 5f": 77, "Se 4p": 19, "Sc 3d": 1, "Pu 6d": 1, "the rest": 1}, "shares_within_0.3_eV_of_the_conduction_band_bottom_percent": {"Pu 5f": 85, "Sc 3d": 7, "Se 4p": 5, "Pu 6d": 2, "the rest": 2}, "shares_of_the_highest_filled_state_percent": {"Se 4p": 52, "Pu 5f": 46, "the rest": 2}, "shares_of_the_lowest_empty_state_percent": {"Pu 5f": 99, "the rest": 1}, "other_spins_edge_below_the_valence_band_top_eV": 1.19, "other_spins_edge_above_the_conduction_band_bottom_eV": 0.34, "top_and_bottom_have_opposite_spins": false}, "structure": {"cell": {"a": 6.841, "b": 4.027, "c": 6.965, "beta": 109.9}, "sites": [["Li", "1a", 0, 0, 0], ["Li", "1f", 0, 0.5, 0.5], ["Sc", "1e", 0.5, 0.5, 0], ["Pu", "1g", 0.5, 0, 0.5], ["Se", "2m", 0.2564, 0, 0.766], ["Se", "2n", 0.248, 0.5, 0.2319]], "relaxed_in": "r²SCAN", "starting_structure": "a calculated one from the Alexandria database"}, "ground_state": {"method": "r²SCAN", "program": "our DFT code", "energy_above_hull_meV_per_atom": 19, "magnetic_order": "ferromagnetic", "kind_of_order_is_decided_in_this_method": false}, "notes_on_the_results": {"notes": ["Part of Sc 3d lies far down, among the s bands, which pull its lower mark down to −8.3 eV, and can pull its centre too, which comes out at −3.08 eV, so neither is given as a value.", "Part of Pu 6d lies far down, among the s bands, which pull its lower mark down to −13.1 eV, and can pull its centre too, which comes out at −5.00 eV, so neither is given as a value.", "Energies are from the valence-band top, and states are counted down to −12 eV, or −17 for Sc 3d, Pu 6d and Se 4p. A shell may have gaps between its marks, so its centre is a mean and needn't be a level. Weight in a distant band can pull a mark far out, and the centre too.", "The remaining notes are on the crystal's structure and ground state.", "The ground state's moments on plutonium are the spins alone, without the orbital moments that spin–orbit coupling brings. The real moments on plutonium, and their order, may be quite different, or they may vanish.", "The magnetic order is undecided, since the lowest states are too close to rank with confidence.", "The gap depends on the order: in r²SCAN and on the same k-points, another state, with opposed spins and no net moment, has a gap that is 0.31 eV wider."]}, "run_times": {"this_property": ["Our DFT code, r²SCAN single point with density of states (8 atoms, 175 k-points, 1,134-point k-mesh for the density of states, spin-polarised): 77 s on 16 vCPUs (Intel Xeon)."]}}